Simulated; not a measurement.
{"formula": "V6Mo5Cr", "space_group": "Cmmm", "property": "electric field gradients and quadrupole couplings", "method": {"name": "r²SCAN", "program": "dft", "known_error": "In our tests on 74 crystals, none a known magnet or with a U, 83 quadrupole couplings lay typically 10% from the measured ones, but small ones can be far off, and in four salts with nearly degenerate d orbitals Fe's Mössbauer splittings were mostly 1.6 to 3 times too large."}, "notes": ["The gradients are those of the magnetic state, whose order, uneven filling of the orbitals or slight distortion can give a site a gradient or an asymmetry that the structure's symmetry forbids. An NQR line leaves out the hyperfine field of that order, which would split it.", "The remaining notes are on the crystal's structure and ground state.", "r²SCAN puts the magnetic metals Cr, Fe and Co too low in energy beside many of their compounds, so one that has been made can seem unstable, most of all where that element is among its competing phases.", "r²SCAN can give a metal moments that are too large, or that the real one lacks, and can choose the wrong order."], "caution": "Some of these results are doubtful; see the notes after them.", "values": {"sites": null}, "structure": {"cell": {"a": 4.279, "b": 12.972, "c": 6.086}, "sites": [["V", "4k", 0, 0, 0.2502], ["V", "8n", 0, 0.3337, 0.2512], ["Mo", "2b", 0.5, 0, 0], ["Mo", "4i", 0, 0.1667, 0], ["Mo", "4j", 0, 0.1641, 0.5], ["Cr", "2c", 0.5, 0, 0.5]], "relaxed_in": "r²SCAN", "starting_structure": "a calculated one from the Alexandria database"}, "ground_state": {"method": "r²SCAN", "program": "dft", "energy_above_hull_meV_per_atom": 24, "magnetic_order": "antiferromagnetic"}, "notes_on_the_results": {"notes": ["The gradients are for atoms at rest. Vzz is the tensor's principal value of largest size, in 10²¹ V/m², and η its asymmetry. C_Q is the size of eQVzz/h, for ⁵¹V, which has spin 7/2 and Q = −52 mb (Stone, IAEA, INDC(NDS)-0833, 2021). A site's number counts its element's sites in the structure's order. None is given as a value, since a gradient at V didn't settle.", "At V1, Vzz = +0.51 along a and η = 0.30, so ⁵¹V has C_Q = 0.647 MHz and its highest NQR line at 0.137 MHz. A coarser mesh of k-points changes it by 5%.", "The gradient at V2 didn't settle, since its Vzz of about −0.24 changes by 0.06 on a coarser mesh of k-points.", "By Löwdin's projections, V1's d orbitals hold 3.92 electrons, and dxy + dx²−y² − (dxz + dyz)/2 − dz² is +0.03, with z along the axis of Vzz. These counts move charge from anions to cations, so they compare only between sites with like neighbours, and to about 0.03 electron. A positive imbalance makes Vzz more positive, but uneven p orbitals, which aren't counted, often outweigh it.", "Vzz at other sites: Mo1 +1.13 (with η = 0.85, so of unsure sign), Mo2 +0.75, Mo3 +0.50, Cr +0.18. Vzz at Mo3 is unsure, since it changes much with the k-points.", "At another element's site that isn't called unsure, a coarser mesh of k-points may change the gradient by up to a quarter, or by 0.04 × 10²¹ V/m² where it is small."]}, "run_times": {"this_property": ["r²SCAN single point with electric field gradients, 2 runs (24 atoms, spin-polarised): 79 s (288 k-points) and 2.2 min (576 k-points) on 16 vCPUs (AMD EPYC).", "r²SCAN single point (24 atoms, 288 k-points, spin-polarised): 1.8 min on 16 vCPUs (AMD EPYC).", "Together these used 86 vCPU-minutes."]}}